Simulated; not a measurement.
{"material": "amorphous Al₂Ti₂O₇ on monolayer WS₂", "family": "amorphous insulators on monolayer channels", "design": {"channel": "WS2", "host": "Ti", "guest": "Al", "share": 0.5, "nitrogen": 0}, "what": "one periodic stack of amorphous Al₂Ti₂O₇ and monolayer WS₂, with two interfaces", "formula": "Al22Ti22W12H8O81S24", "method": "A stack is periodic, with one perfect trigonal prismatic sheet of 12 formula units between the two faces of a film of the insulator. The film was melted and quenched alone by the learned potential PET-MAD, with every mass set to 25 u, and four hydrogens on each face, which extra anions balance (two H₂O in an oxide). Restraints kept it within 21 Å, the anions apart, and each hydrogen on an anion near its face. That potential, with D3's dispersion, laid the sheet on the film and set the stack's height. Then r²SCAN+rVV10 relaxed its atoms for up to about eight steps at Γ, and r²SCAN at one other k-point lined up the sheet and the film's middle by the potentials at their atoms. The insulator's edges are medians over 6 cells of the glass alone, which PET-MAD quenched and r²SCAN relaxed. They are from PBE0 with 1/ε∞ of exact exchange, in one snapshot of PET-MAD's zero-point and 300 K vibrations. The sheet is cut from the 2H crystal, as r²SCAN+rVV10 relaxes that. Its edges are the free sheet's in HSE06, each moved as spin–orbit coupling moves r²SCAN's. The code is our DFT code, but for the crystal, the spin–orbit shifts and the glass's ε∞, which are VASP's.", "check_against_measurements": {"summary": "This method failed its check, against 20 barriers for holes by photoemission on MoS₂ and WS₂ of one or more layers. A change of insulator was 1.31 eV off (root mean square), where 0.5 was allowed and predicting no change gives 1.28. The values were 1.0 eV off, and the worst, one each of TiO₂ and ZnO, 2.5 eV. Three changes of channel on silica were 0.95 eV off, against 0.57. Six conduction edges by internal photoemission were from 0.4 eV too low to 1.4 eV too high. These figures are from before hydrogen was tethered to the anions in the melt. The channel's gap, which the barrier for electrons subtracts, is unchecked, as are the density, the permittivity and the bonds.", "properties": {}}, "caveats": ["The barriers rest on the dipoles of the film's faces, which the potential and the assumed amount of hydrogen set, and the standard errors leave that out. The potential feels no long-range field, and nothing keeps a film unpolarised. So a stack's barriers are for the film's middle, between faces whose own can differ by 2 eV. An insulator that is grown on a sheet may meet it quite differently, and its screening of the sheet's gap isn't included.", "A stack has a gap if r²SCAN gives it over 0.3 eV at its one k-point. The others are averaged in, and the mean is unsound if they are the majority.", "By our own rule, a cell is partly crystallised if its cations' strongest Bragg peak is over half a perfect crystal's. Glassy ones have 0.15 to 0.4 of it, and some lie between.", "The hybrid's gaps of these glasses can miss those of real films by about 2 eV either way. Silica's is 9.9 eV against a measured 8.9 (Afanas'ev and Stesmans, 2000).", "The quick quench leaves defects in some films, such as molecules of water, or silicon with under four anions."], "against_photoemission": "This very pair wasn't compared. In the check's Al₂O₃ on monolayer WS₂, the barrier for holes is 0.32 eV above one group's measured value. This design may miss by another amount.", "this_stack": {"electron_barrier_ev": 0.695, "hole_barrier_ev": 2.782, "r2scan_gap_at_one_k_point_ev": 1.571}, "mean_of_all_stacks": {"electron_barrier_ev": 0.71, "hole_barrier_ev": 2.771, "percent_with_a_gap": 100.0}, "partly_crystallised": false, "strongest_bragg_peak_of_the_cations": 0.232, "closest_pair_across_without_hydrogen": {"atoms": "S–O", "angstrom": 2.91}, "hydrogens_on_no_anion": 0, "oxygens_with_two_or_more_hydrogens": 1, "quench_ps": 14.4, "structure_from_learned_potential": {"lattice_angstrom": [[10.97, 0.0, 0.0], [-5.485, 9.5, 0.0], [0.0, 0.0, 23.121]], "sites_fractional": [["W", 0.1825, 0.7081, 0.0666], ["S", 0.8494, 0.3757, 0.9995], ["S", 0.8519, 0.3775, 0.1339], ["W", 0.3501, 0.0431, 0.0671], ["S", 0.0167, 0.7084, 0.9988], ["S", 0.0169, 0.7096, 0.1341], ["W", 0.183, 0.2091, 0.0659], ["S", 0.8498, 0.876, 0.9987], ["S", 0.8514, 0.8771, 0.1343], ["W", 0.3511, 0.5435, 0.0666], ["S", 0.0168, 0.2097, 0.9981], ["S", 0.0177, 0.2105, 0.1336], ["W", 0.5182, 0.8768, 0.0677], ["S", 0.1852, 0.5433, 0.9989], ["S", 0.1848, 0.5436, 0.1333], ["W", 0.5168, 0.3769, 0.0675], ["S", 0.1849, 0.0426, 0.9985], ["S", 0.1831, 0.0429, 0.1338], ["W", 0.6841, 0.7104, 0.0671], ["S", 0.3512, 0.3773, 0.9992], ["S", 0.3488, 0.3759, 0.1341], ["W", 0.851, 0.0432, 0.0665], ["S", 0.5178, 0.7116, 0.9998], ["S", 0.517, 0.7095, 0.1348], ["W", 0.6837, 0.2096, 0.0677], ["S", 0.3499, 0.8744, 0.0009], ["S", 0.3494, 0.8756, 0.1345], ["W", 0.8503, 0.5435, 0.0667], ["S", 0.518, 0.2111, 0.0006], ["S", 0.5164, 0.2097, 0.1349], ["W", 0.0167, 0.8759, 0.0662], ["S", 0.6825, 0.5429, 0.9997], ["S", 0.6842, 0.5435, 0.1348], ["W", 0.0182, 0.3763, 0.0659], ["S", 0.6832, 0.0441, 0.0], ["S", 0.6852, 0.0437, 0.1349], ["Al", 0.5145, 0.7762, 0.8469], ["Ti", 0.8151, 0.6376, 0.4797], ["O", 0.564, 0.7793, 0.774], ["Ti", 0.7312, 0.9172, 0.6099], ["O", 0.6142, 0.5249, 0.774], ["O", 0.9279, 0.1335, 0.4607], ["Al", 0.8083, 0.0657, 0.841], ["Al", 0.5061, 0.6699, 0.7119], ["O", 0.176, 0.672, 0.3296], ["O", 0.2243, 0.902, 0.701], ["Ti", 0.792, 0.3376, 0.5345], ["O", 0.5896, 0.2571, 0.508], ["Al", 0.2064, 0.4162, 0.7219], ["O", 0.6313, 0.5164, 0.2926], ["O", 0.602, 0.9052, 0.551], ["O", 0.9532, 0.0387, 0.8515], ["Ti", 0.9609, 0.2264, 0.587], ["O", 0.4318, 0.4688, 0.4047], ["O", 0.9393, 0.8018, 0.5041], ["O", 0.79, 0.1604, 0.5491], ["O", 0.1578, 0.7942, 0.4252], ["O", 0.9437, 0.3239, 0.3623], ["Ti", 0.0246, 0.9328, 0.826], ["O", 0.0397, 0.9528, 0.7486], ["O", 0.3618, 0.8088, 0.6207], ["O", 0.5856, 0.3168, 0.705], ["O", 0.9081, 0.6654, 0.7197], ["O", 0.4094, 0.62, 0.5775], ["Ti", 0.3939, 0.9687, 0.6643], ["O", 0.9606, 0.3951, 0.5791], ["O", 0.7157, 0.6407, 0.4004], ["O", 0.4367, 0.3701, 0.5747], ["O", 0.118, 0.681, 0.7751], ["O", 0.9192, 0.5186, 0.3231], ["O", 0.177, 0.4051, 0.6383], ["O", 0.0748, 0.9992, 0.6468], ["Al", 0.2629, 0.3243, 0.3675], ["O", 0.3286, 0.1812, 0.7625], ["O", 0.1708, 0.0438, 0.5259], ["O", 0.5818, 0.2089, 0.815], ["Ti", 0.7341, 0.0202, 0.4819], ["O", 0.4535, 0.0385, 0.8918], ["O", 0.0952, 0.0148, 0.4263], ["O", 0.4761, 0.6102, 0.8743], ["O", 0.8418, 0.4523, 0.7818], ["Ti", 0.4717, 0.3768, 0.7212], ["O", 0.8257, 0.9301, 0.3465], ["O", 0.7265, 0.7544, 0.6027], ["Ti", 0.0824, 0.4774, 0.3161], ["Al", 0.6851, 0.7846, 0.3892], ["O", 0.083, 0.2222, 0.7285], ["Ti", 0.3605, 0.4349, 0.8501], ["Ti", 0.2756, 0.8367, 0.7951], ["O", 0.645, 0.9458, 0.87], ["O", 0.3637, 0.6868, 0.4602], ["O", 0.2431, 0.4749, 0.3462], ["O", 0.3843, 0.099, 0.4286], ["O", 0.3019, 0.2654, 0.6696], ["Al", 0.2537, 0.6026, 0.6298], ["Al", 0.0132, 0.5993, 0.5881], ["O", 0.7781, 0.0643, 0.7641], ["Al", 0.2673, 0.3239, 0.6037], ["O", 0.6115, 0.8402, 0.6741], ["Ti", 0.2392, 0.9675, 0.4647], ["Al", 0.1677, 0.1197, 0.7114], ["Al", 0.607, 0.9484, 0.7335], ["O", 0.6284, 0.0631, 0.4375], ["O", 0.4076, 0.0958, 0.6123], ["Ti", 0.1872, 0.662, 0.4702], ["Ti", 0.0155, 0.9202, 0.5725], ["O", 0.5273, 0.7345, 0.3583], ["O", 0.0796, 0.433, 0.7685], ["Ti", 0.5569, 0.5813, 0.5828], ["O", 0.4005, 0.3005, 0.3348], ["O", 0.4363, 0.9277, 0.7487], ["O", 0.0346, 0.8491, 0.323], ["O", 0.178, 0.6359, 0.5519], ["Al", 0.9092, 0.1887, 0.7176], ["O", 0.1007, 0.4941, 0.4432], ["Ti", 0.401, 0.1543, 0.8309], ["Al", 0.5687, 0.1855, 0.4381], ["O", 0.901, 0.0002, 0.5591], ["Al", 0.0947, 0.1407, 0.482], ["Al", 0.7511, 0.3264, 0.8365], ["O", 0.6841, 0.3241, 0.6052], ["O", 0.041, 0.5288, 0.8882], ["O", 0.9106, 0.5876, 0.4219], ["O", 0.1841, 0.378, 0.8704], ["O", 0.8636, 0.253, 0.8518], ["O", 0.0152, 0.7613, 0.6104], ["O", 0.6039, 0.0736, 0.6775], ["O", 0.219, 0.9603, 0.8353], ["Al", 0.0416, 0.8329, 0.686], ["Al", 0.693, 0.2586, 0.6738], ["O", 0.3522, 0.7767, 0.8465], ["Ti", 0.7938, 0.5955, 0.789], ["O", 0.6433, 0.5763, 0.5174], ["O", 0.3489, 0.4381, 0.7687], ["O", 0.0602, 0.4176, 0.2432], ["Al", 0.8436, 0.4134, 0.3898], ["Al", 0.0483, 0.4032, 0.8463], ["O", 0.8745, 0.541, 0.5343], ["O", 0.8678, 0.3207, 0.6967], ["O", 0.8856, 0.7554, 0.8345], ["Al", 0.386, 0.6043, 0.3936], ["O", 0.3298, 0.8888, 0.5096], ["O", 0.7513, 0.4719, 0.8718], ["Ti", 0.4109, 0.7961, 0.5441], ["O", 0.3245, 0.6068, 0.7004], ["O", 0.0846, 0.588, 0.6574], ["O", 0.526, 0.5408, 0.6694], ["O", 0.6521, 0.3395, 0.3901], ["O", 0.7137, 0.8601, 0.4569], ["Al", 0.5111, 0.2557, 0.5756], ["Ti", 0.0378, 0.6994, 0.3567], ["O", 0.128, 0.2471, 0.5509], ["O", 0.8414, 0.3269, 0.4582], ["O", 0.8725, 0.1012, 0.6494], ["Ti", 0.9991, 0.5345, 0.7301], ["Ti", 0.5812, 0.4642, 0.3669], ["O", 0.403, 0.2941, 0.8717], ["Al", 0.006, 0.3083, 0.4319], ["Ti", 0.0283, 0.9993, 0.3535], ["O", 0.1665, 0.2887, 0.4336], ["O", 0.1278, 0.169, 0.3266], ["H", 0.9802, 0.401, 0.2199], ["H", 0.3866, 0.2421, 0.3018], ["H", 0.7982, 0.9988, 0.3371], ["H", 0.7244, 0.5924, 0.2839], ["H", 0.9727, 0.5585, 0.8848], ["H", 0.6855, 0.4689, 0.9001], ["H", 0.3803, 0.9504, 0.9077], ["H", 0.5311, 0.0194, 0.8825]]}, "structure_after_r2scan": {"lattice_angstrom": [[10.97, 0.0, 0.0], [-5.485, 9.5, 0.0], [0.0, 0.0, 23.121]], "sites_fractional": [["W", 0.1892, 0.7283, 0.069], ["S", 0.8564, 0.3956, 0.0014], ["S", 0.8582, 0.3975, 0.1364], ["W", 0.3571, 0.0637, 0.0692], ["S", 0.0236, 0.7294, 0.0005], ["S", 0.0233, 0.7299, 0.1368], ["W", 0.1905, 0.2299, 0.0681], ["S", 0.857, 0.8965, 0.0005], ["S", 0.8579, 0.8972, 0.1365], ["W", 0.358, 0.5642, 0.0688], ["S", 0.0236, 0.2299, 0.0001], ["S", 0.0244, 0.2293, 0.1359], ["W", 0.5245, 0.8968, 0.0697], ["S", 0.192, 0.5636, 0.0006], ["S", 0.1919, 0.564, 0.1362], ["W", 0.5239, 0.3969, 0.0693], ["S", 0.191, 0.063, 0.0004], ["S", 0.1899, 0.0636, 0.1364], ["W", 0.6907, 0.7305, 0.0689], ["S", 0.3582, 0.3978, 0.001], ["S", 0.3562, 0.3962, 0.1367], ["W", 0.8574, 0.0635, 0.0685], ["S", 0.5246, 0.7318, 0.0013], ["S", 0.5245, 0.73, 0.1373], ["W", 0.6901, 0.2297, 0.0697], ["S", 0.3557, 0.8943, 0.003], ["S", 0.3562, 0.896, 0.1371], ["W", 0.8571, 0.5638, 0.0687], ["S", 0.5246, 0.231, 0.0017], ["S", 0.5231, 0.23, 0.1375], ["W", 0.0239, 0.8965, 0.0685], ["S", 0.6898, 0.5634, 0.0012], ["S", 0.6909, 0.564, 0.1369], ["W", 0.0252, 0.3969, 0.0684], ["S", 0.6899, 0.0641, 0.0015], ["S", 0.6917, 0.0634, 0.1373], ["Al", 0.514, 0.7739, 0.8471], ["Ti", 0.8126, 0.6299, 0.4794], ["O", 0.5614, 0.7753, 0.7739], ["Ti", 0.7298, 0.9116, 0.6101], ["O", 0.6133, 0.5241, 0.7716], ["O", 0.9246, 0.1286, 0.4621], ["Al", 0.807, 0.0633, 0.8405], ["Al", 0.5046, 0.6634, 0.7126], ["O", 0.1755, 0.6656, 0.3313], ["O", 0.2227, 0.9009, 0.6997], ["Ti", 0.7895, 0.3309, 0.5339], ["O", 0.5876, 0.2533, 0.5072], ["Al", 0.2049, 0.4118, 0.7222], ["O", 0.6374, 0.5118, 0.2936], ["O", 0.6002, 0.8998, 0.5508], ["O", 0.9527, 0.0368, 0.8498], ["Ti", 0.959, 0.221, 0.586], ["O", 0.4286, 0.4607, 0.4047], ["O", 0.9387, 0.7949, 0.5033], ["O", 0.7859, 0.1542, 0.5494], ["O", 0.1555, 0.7879, 0.4259], ["O", 0.9424, 0.3203, 0.3621], ["Ti", 0.0239, 0.93, 0.8255], ["O", 0.0377, 0.9476, 0.7478], ["O", 0.3602, 0.8047, 0.6213], ["O", 0.5845, 0.312, 0.7041], ["O", 0.9068, 0.6606, 0.7188], ["O", 0.4077, 0.6165, 0.5775], ["Ti", 0.3924, 0.9657, 0.6644], ["O", 0.959, 0.389, 0.5782], ["O", 0.7128, 0.6316, 0.4023], ["O", 0.4329, 0.3646, 0.5737], ["O", 0.12, 0.6796, 0.773], ["O", 0.9169, 0.514, 0.3222], ["O", 0.1754, 0.3998, 0.6381], ["O", 0.0705, 0.9938, 0.6458], ["Al", 0.2596, 0.3167, 0.3664], ["O", 0.3275, 0.1776, 0.7616], ["O", 0.1671, 0.0382, 0.5253], ["O", 0.5792, 0.2064, 0.8129], ["Ti", 0.73, 0.013, 0.482], ["O", 0.4551, 0.0389, 0.8913], ["O", 0.0897, 0.0071, 0.4254], ["O", 0.4753, 0.6075, 0.8738], ["O", 0.8402, 0.4484, 0.7806], ["Ti", 0.4684, 0.3689, 0.7217], ["O", 0.8226, 0.9157, 0.3455], ["O", 0.7262, 0.7496, 0.6025], ["Ti", 0.0802, 0.472, 0.3155], ["Al", 0.6834, 0.7758, 0.3895], ["O", 0.0816, 0.2178, 0.7282], ["Ti", 0.3584, 0.4324, 0.8501], ["Ti", 0.2754, 0.8341, 0.7956], ["O", 0.6437, 0.9443, 0.8695], ["O", 0.3607, 0.6816, 0.4589], ["O", 0.2406, 0.4683, 0.3462], ["O", 0.3805, 0.0937, 0.4281], ["O", 0.2999, 0.2601, 0.669], ["Al", 0.2523, 0.597, 0.6301], ["Al", 0.012, 0.5938, 0.5876], ["O", 0.7762, 0.0597, 0.7634], ["Al", 0.2648, 0.3186, 0.6034], ["O", 0.6092, 0.8339, 0.6737], ["Ti", 0.2358, 0.9616, 0.4647], ["Al", 0.166, 0.1147, 0.711], ["Al", 0.6049, 0.9428, 0.733], ["O", 0.6215, 0.0539, 0.4384], ["O", 0.4077, 0.0914, 0.6109], ["Ti", 0.1841, 0.6544, 0.47], ["Ti", 0.0114, 0.9131, 0.5719], ["O", 0.5263, 0.7252, 0.3579], ["O", 0.0785, 0.4303, 0.7682], ["Ti", 0.5547, 0.576, 0.5837], ["O", 0.3979, 0.2954, 0.3333], ["O", 0.4337, 0.9218, 0.7477], ["O", 0.0404, 0.8458, 0.3224], ["O", 0.1782, 0.6314, 0.5518], ["Al", 0.9078, 0.1837, 0.7169], ["O", 0.0978, 0.4848, 0.445], ["Ti", 0.3995, 0.1512, 0.8311], ["Al", 0.5648, 0.1787, 0.438], ["O", 0.8983, 0.9942, 0.5582], ["Al", 0.0908, 0.1337, 0.4814], ["Al", 0.7481, 0.3227, 0.8354], ["O", 0.6826, 0.3202, 0.6045], ["O", 0.0406, 0.5301, 0.8855], ["O", 0.9106, 0.5809, 0.4216], ["O", 0.1819, 0.3751, 0.8693], ["O", 0.8615, 0.2507, 0.8506], ["O", 0.0133, 0.7555, 0.6098], ["O", 0.6027, 0.0687, 0.6771], ["O", 0.2177, 0.959, 0.8348], ["Al", 0.0396, 0.8283, 0.6853], ["Al", 0.6915, 0.2533, 0.6729], ["O", 0.3517, 0.775, 0.8471], ["Ti", 0.7925, 0.5916, 0.7882], ["O", 0.644, 0.5682, 0.5191], ["O", 0.3482, 0.434, 0.7684], ["O", 0.0578, 0.4141, 0.2424], ["Al", 0.8412, 0.4073, 0.3889], ["Al", 0.046, 0.4008, 0.846], ["O", 0.8746, 0.5345, 0.5337], ["O", 0.8664, 0.3153, 0.6956], ["O", 0.8864, 0.7518, 0.8332], ["Al", 0.3836, 0.5972, 0.3933], ["O", 0.3271, 0.8845, 0.5097], ["O", 0.7466, 0.4673, 0.8704], ["Ti", 0.4082, 0.7924, 0.545], ["O", 0.3236, 0.6016, 0.7002], ["O", 0.0837, 0.5834, 0.6565], ["O", 0.5228, 0.5354, 0.6681], ["O", 0.6491, 0.3323, 0.3897], ["O", 0.7131, 0.854, 0.4568], ["Al", 0.5096, 0.2525, 0.5748], ["Ti", 0.0368, 0.694, 0.3566], ["O", 0.126, 0.2415, 0.5503], ["O", 0.8367, 0.3192, 0.4574], ["O", 0.8712, 0.096, 0.6487], ["Ti", 0.998, 0.5313, 0.7297], ["Ti", 0.5782, 0.4561, 0.3668], ["O", 0.4041, 0.2932, 0.8708], ["Al", 0.0024, 0.3007, 0.4314], ["Ti", 0.0269, 0.9929, 0.3521], ["O", 0.1621, 0.2795, 0.4321], ["O", 0.1249, 0.1625, 0.3249], ["H", 0.9798, 0.4018, 0.2185], ["H", 0.3871, 0.2412, 0.2991], ["H", 0.7863, 0.9607, 0.3205], ["H", 0.7361, 0.5495, 0.2847], ["H", 0.965, 0.5499, 0.8883], ["H", 0.6757, 0.4623, 0.8964], ["H", 0.3814, 0.9526, 0.9085], ["H", 0.5312, 0.0171, 0.8824]]}, "definitions": "The barrier for holes is the channel's valence edge less the insulator's, and that for electrons is the insulator's conduction edge less the channel's. By our own rule, the glass's valence edge passes over one filled level for every 20 anions, which in oxides usually puts it 0.2 to 0.7 eV under the highest, and with nitrogen can put it further. Its conduction edge passes over up to as many empty levels that are spread over fewer than ten atoms.", "run_times": ["r²SCAN and HSE06 on the channel in our DFT code, 2 runs (3 to 12 atoms): 22 to 28 s each on 16 vCPUs (AMD EPYC, Intel Xeon).", "melt, quench and vibrations of the glass with PET-MAD, 6 runs (110 atoms): 818 to 1,363 s each on 4 vCPUs (Intel Xeon).", "r²SCAN relaxation of the glass in our DFT code, 6 runs (110 atoms): 114 to 442 s each on 16 vCPUs (AMD EPYC, Intel Xeon).", "levels of the glass in our DFT code, once with HSE06 and twice with dielectric-dependent PBE0, 6 runs (110 atoms): 258 to 387 s each on 16 vCPUs (AMD EPYC, Intel Xeon).", "melt and quench of the film with PET-MAD, 16 runs (133 atoms): 1,042 to 1,941 s each on 4 vCPUs (Intel Xeon).", "relaxation of the sheet on the film with PET-MAD and D3, 16 runs (169 atoms): 486 to 918 s each on 4 vCPUs (AMD EPYC).", "r²SCAN+rVV10 relaxation of the stack in our DFT code, 16 runs (169 atoms): 56 to 456 s each on 16 vCPUs (AMD EPYC, Intel Xeon)."]}